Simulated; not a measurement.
{"film": "TiSi2", "face": "C54-TiSi₂(131)", "precursor": "Ti(N(CH3)2)2Cl2", "co_reactants": ["SiH2I2"], "about": "A calculated cycle of thermal atomic layer deposition (ALD), in growth on one face of the film itself, so it says nothing of nucleation on another material. Its values are calculated, and use a measurement only where they say so. The precursor and the process may never have been tried, and volatility wasn't calculated. * marks an adsorbed species, (g) a gas and (s) a solid. Formulas show which atoms are joined, and no multiple bonds.", "caveat": "In rev-vdW-DF2's tests of this slab with Cl, CO and an adatom, a finer k-mesh than the energies' moved an energy of adsorption by up to 0.01 eV (0.8%), a wider cell (where the site was the same) by 0.008 eV (0.5%), and more held layers by 0.01 eV (0.7%), where the percentages are of those energies' mean size. By rev-vdW-DF2's static energies this ending would take up more Si even at the film's Si-poor limit, so a lone fragment here binds to a face that would probably be partly covered. The film is taken to be this form of the crystal, though it may grow in another, or be amorphous.", "series": ["Thermal ALD on C54-TiSi₂(131) with SiH2I2, in which the metal's precursor changes", "Thermal ALD on C54-TiSi₂(131) from Ti(N(CH3)2)2Cl2, in which the co-reactant changes", "Thermal ALD from Ti(N(CH3)2)2Cl2 and SiH2I2, in which the film or its face changes"], "conditions": "Ti(N(CH3)2)2Cl2 at 10 Pa for 2 s, then SiH2I2 at 100 Pa for 10 s, each followed by 5 s in vacuum.", "method": {"slab": "The slab was cut from the crystal at rev-vdW-DF2's lattice (a = 4.805, b = 8.267, c = 8.541 Å), and is 7.5 Å thick, with its lowest 50% of atoms held and Si and Ti outermost. In rev-vdW-DF2 its surface energy is 10% above that of the lowest face that was tried, (111), at chemical potentials midway between those of the film's equilibria with its two neighbouring solids.", "dft": "Plane-wave PAW DFT in our DFT code. Each adsorbed fragment and each step was calculated alone on a slab about 11 to 14 Å wide. Learned potentials proposed poses and paths, and rev-vdW-DF2 gave the structures and the adsorbates' harmonic vibrations. r²SCAN+rVV10, optB88-vdW and RPBE are single points on those. optB88-vdW is close kin to rev-vdW-DF2, so their agreement shows little. RPBE has no dispersion, and can leave a molecule unbound on those structures, which acts as a false barrier to its landing, so its kinetics means little for bulky precursors.", "network": "The steps were listed by rule: the loss of each ligand, the scissions of small fragments, chosen transfers of H and of ligands, and the ways to volatile products. A step outside that list may be faster. A metal complex or silane that any of our cycles doses is taken only in the pose in which it lands, even where a step makes it on the face. Some have a form that is lower by 0.2 to about 2 eV, so such a step can be far too slow. A larger ligand breaks down only by the one or two routes that a rough search with the learned potential PET-MAD found easiest, and takes H in one order. That choice matters: for one Ru precursor, adding other cycles' carbon fragments cut the growth 7 to 600 times, and the precursor's own deposition thousands of times.", "rates": "Harmonic transition-state theory, on the adsorbates' own modes less a saddle's lowest, with those under 50 cm⁻¹ raised to that, and ideal gases with their full entropy. There's no tunnelling, and equivalent paths count once. Diffusion and a molecule's landing in its adsorbed state are assumed to have no barrier. An atom joins or leaves a solid, with no barrier, as a bare adatom. On a flat face a lone one usually lies well above the solid, so the last ligand may leave more easily at a real step or island. A metal atom can also do so with one of the face's O, as at a kink, and in a further run with one halogen. Either can give etching, which may or may not be real. Where DFT's layers of a compound film's own elements, or of Al or Zn, gather into islands, atoms also pass straight between those and the solids, which can speed etching as well as growth, though a step's values are a lone adatom's. Other atoms first have to leave theirs.", "simulation": "Our own mean-field rate equations, with 15 sites a nm² and nothing fitted to measurements, ran from the clean face for up to 100 cycles. Residues can go on building up for thousands, so even a growth that isn't marked as still changing may later fall, or stop. By-products never return, one with a metal, Si or B but no C or H leaves no faster than its vapour pressure in that functional allows (where it isn't also a reactant, and the calculated solids and 100 Pa of O2 can make it up; RPBE's is often many powers of ten above the others', and can give false etching), and the face keeps its structure. In a cycle, residues stay on top and block the face, and a solid that their chemical potentials favour is only noted. The precursor was also run by itself, on the steps that all its cycles on this face share, and once more with its metal's carbides, nitrides, oxides and phosphides free to grow and one atomic layer of the film within reach. Any carbon of its own can also become graphite, with no barrier, in a third such run, and in no other. In those three its own O, and its N except on a nitride, are crowded as its other fragments are. No other solid has a surface of its own, so the model can miss the growth of an oxide that ends a real window. The cycles ended sooner only where they repeated exactly, or were very slow to integrate. Any others are marked as still changing if their deposit varied by over 5% plus 0.005 atoms a nm² in the last 30, unless they swing. A swing's mean can depend on the time steps. The metal and each calculated compound of the film's two elements can grow, with no barrier to nucleation or to mixing, though a bare metal atom reaches a compound only through its pure solid, and one atomic layer of the earlier film can react in each cycle, or in the whole of a reactant's run by itself. Many windows rest on that depth. Si or B that nothing takes up stays adsorbed, so its dose limits itself by assumption. Bare foreign adatoms that are under 1e-20 a site name no solid, unless the face also holds islands of them, or bare carbon chains. A gas whose solids weren't calculated is assumed to have another halide's vapour pressure: TiI3 takes TiBr3's and TiI4 takes TiBr4's. In rev-vdW-DF2 at 300 °C, 37 pairs of one metal's like chlorides, bromides and iodides, of which at least one was under 100 Pa, differed by a mean 0.8 powers of ten (6% of the free energy of vaporisation), and Mo's and Rh's fluorides by up to 4.", "crowding": "A fragment's binding weakens as in DFT's layers of it, or of one with the same two or more atoms other than H, and steeply beyond the densest, which a small cell can make too sharp for a large ligand. Any other, and NH3, is raised by the layer's spreading pressure times its van der Waals footprint, and if it's volatile by at most its binding. Any attraction in DFT's layers is left out, unless single atoms gather into islands. A gas with a calculated vapour pressure counts as volatile above 1e-4 Pa, a sharp switch that can itself start or stop the growth. Only this cycle's own layers lend their curves, so another cycle on this face may crowd the same fragment differently. A molecule that may lie on top of the layer takes almost no room, so one that evaporates slowly can pile up past a layer. A metal complex's saddle is raised as its reactants are, and any other by the mean of its two sides. There are no hydrogen bonds between unlike species, so NH3 and H2O are hindered too much. In 5678 of our rev-vdW-DF2 calculations of a fragment or a saddle in a layer of another, made after this rule was chosen, the mean rise was 0.52 eV, and 0.80 eV by this rule, whose mean error was 0.50 eV (77% of the rises' mean size). 40% of those layers were of O, CO, Cl or F, and 75% on pure metals. A full layer can jam, since a step's products need their whole size in it, which can give a false lack of growth. Growth can be very sensitive to those sizes: making one residue 7% smaller cut one cycle's a hundredfold, and giving fragments that differ only in H their own sizes, in place of one, moved some onsets by over 200 K, in several functionals alike. The model also assumes that H crowds only H, that bare metal atoms crowd only each other, that a co-reactant's own O, N, halogen, Si, B, Al or Zn species crowd only each other (but for O beside a halide or oxide precursor), and that all the rest crowd each other. In DFT's layers those groups do crowd each other. The assumption stands in for a real layer's defects and for reactions on top of it, so the groups' amounts can add up to more than a real face holds. One further run has a single group. Where a layer was calculated in two cells, and its lone fragment binds more strongly in the wider one than in the narrower, that gain is left out, as is any smaller repulsion."}, "checks_against_measurements": ["This model missed our pass mark against published processes (70% of each outcome right, and temperatures within 50 K, better than guessing their median and 75% in order). So did an earlier version, whose cases guided its changes. It ran at its own doses, on flat faces, and is fitted to no case, but wasn't built blind to any. Growth counted, self-limited or not, at any temperature that the paper tried, unless one foreign solid stayed favoured. The figures are rev-vdW-DF2's. Its new cases are too few for a pass. Of 6 processes that grew the metal, it grew it in 3, but all of those are just old cases with one more dose. In 6 that grew an oxide or a nitride, it grew no metal, but nothing else either. For 7 precursors, its temperatures of decomposition were a mean 219 K from the published ones (42% of the absolute temperature; +162 K with its sign), or 120 K (23%; +40 K) if their carbon can become graphite, against 85 K for guessing their median. Many of the published ones are only upper bounds, and one is disputed. On the old cases, which are no test of the changes, it grew the metal in 19 of the 24 that did (RPBE in 4, and rev-vdW-DF2 in 2 if every adsorbate crowds every other), and wrongly in 3 of the 11 that didn't. It was off by 78 K (16%; +58 K) in 18 lowest reported temperatures of growth, against 47 K for guessing, and by 267 K (50%; +255 K) in 8 of decomposition, or 126 K (24%; +37 K) with graphite, against 86 K. Temperatures outside 50 to 650 °C count as those ends, and without graphite 9 of the 15 precursors didn't decompose below 650 °C. Most of the processes that grew the metal burn the ligands of Ru, Rh or Ir, and none confirms the model's growth from a chloride, or of a silicide or an aluminide.", "The model also missed our pass mark on published processes for Co, Cu, Ni, Pt, W and four nitrides, with no silicide or aluminide among them. They were listed beforehand, but the model was then changed after runs on closely related cycles, and a few weren't calculated. In rev-vdW-DF2 it grew the metal in 13 of 15 that did (7 if every adsorbate crowds every other, and 4 in RPBE), though two of those were only a Cu precursor's own decomposition. The count stayed at 13 until more of nitrogen's steps were added, which made it 14, but that came after these results had been seen, so the gain is no test. It grew the metal in just 2 of 12 more that had been set aside as poorer tests. It grew a conducting nitride in 2 of 10 that did, and only from 450 °C. Of 28 that gave an oxide, another nitride or nothing, it wrongly grew the conductor in 11 (4 with that crowding), and nothing in 14. With O₂ or O₃ as the only co-reactant, all 12 processes of Co, Cu, Ni and W really gave oxides, but it gave the metal in 7. It was off by a mean 122 K (23% of the absolute temperature; +89 K with its sign) in 11 lowest reported temperatures of growth, most of all on the nitrides, against 79 K for guessing their median. In 11 temperatures of decomposition, many only bounds and none on Cu or Ni, it was off by 264 K (51%; +264 K), or 135 K (26%; +84 K) with graphite, against 66 K. Those figures count as 650 °C the 2 that didn't grow below that, and the 7 that didn't decompose (1 with graphite).", "Against the tabulated enthalpies of 26 whole reactions of 12 precursors (halides, carbonyls and RuO₄), for each molecule of precursor, the mean absolute error was 1.57 eV (47% of the mean size) in rev-vdW-DF2, 1.59 (47%) in r²SCAN+rVV10, 1.94 (57%) in optB88-vdW and 1.76 (52%) in RPBE. Every one was too far uphill in every method, so the methods' spread doesn't show this error. VASP repeated three of them in all but RPBE, and was a further 0.05 to 0.36 eV uphill (2% to 13% of the error). In rev-vdW-DF2, 93 differences between them of over 0.3 eV (5.1 on average) were 15% off, and 95% had the right sign. So rev-vdW-DF2 missed our pass mark (0.5 eV and 15%). For 3 that burn two precursors' ligands, the mean absolute error was 5.53 eV (8.9% of the mean size) in rev-vdW-DF2, 4.46 (7.1%) in r²SCAN+rVV10, 5.67 (9.1%) in optB88-vdW and 4.88 (7.8%) in RPBE. So rev-vdW-DF2 missed our pass mark (the same).", "Against 15 barriers of small molecules on Ru, Rh, Ir and NiAl, derived from measurements (three are those of functionals that match molecular beams, one of them RPBE), the mean absolute error was 0.41 eV (46% of the mean size) in rev-vdW-DF2, 0.50 (55%) in r²SCAN+rVV10, 0.35 (39%) in optB88-vdW and 0.16 (18%) in RPBE. On average rev-vdW-DF2 put the 7 from the gas 0.56 eV (77%) too low, the 5 splittings on the surface 0.29 eV (31%) too low and the 3 recombinations 0.28 eV (22%) too high. In rev-vdW-DF2, 29 differences between them of over 0.2 eV (0.87 on average) were 58% off, and 86% had the right sign. So rev-vdW-DF2 missed our pass mark (0.2 eV and 25%, with differences under 50% off and 85% right in sign). RPBE met it. Trends between faces are barely tested. No measured case had a halogen, a precursor or a large ligand, or was on Mo or a silicide.", "Against 9 binding energies of H, O and small molecules on Ru, Rh and Ir, derived from measurements, the mean absolute error was 0.33 eV (29% of the mean size) in rev-vdW-DF2, 0.49 (43%) in r²SCAN+rVV10, 0.33 (29%) in optB88-vdW and 0.29 (25%) in RPBE. In rev-vdW-DF2, all of them were too strong. RPBE's error is mostly that of NH₃ and two alkanes, which it binds too weakly or not at all. In rev-vdW-DF2, 7 differences between them of over 0.2 eV (0.61 on average) were 25% off, and 100% had the right sign. So rev-vdW-DF2 missed our pass mark (0.2 eV and 25%, with differences under 50% off and 85% right in sign). Trends between faces are barely tested. No measured case had a halogen, a precursor or a large ligand, or was on Mo or a compound."], "this_network": {"fragments": 104, "steps": {"with a saddle": 149, "with no saddle on their lowest proposed path": 12, "with an estimated top": 3, "dropped, since a fragment of theirs falls apart by itself": 4, "left out for want of a value": 2}, "layers": 19, "left_out": ["SiCl* + H* → HCl* + Si*", "SiI* + H* → HI* + Si*"]}, "how_steps_are_given": "Each functional's list is the reaction energy and the barrier (electronic, in eV), and log10 of the rate constant per second at 200, 300 and 400 °C. All are for the bare face, and count from reactants that lie apart, so crowding changes them. A rate is the constant times each reactant's coverage, and a landing's is for one site at its dose's pressure. The bonds and the prefactor are rev-vdW-DF2's, and the prefactor goes with the electronic barrier at 300 °C. The lists of fastest steps rank only scissions, chosen transfers and desorption, and not additions or most other reverse steps, which may be faster.", "cycle": {"simulation": "rev-vdW-DF2's at 400 °C", "outcome": "self-limited growth, with solid SiC favoured", "its last cycle's balance for each Ti atom, to two figures, without traces but with side reactions, which an endless supply of gas can make huge": "1.7 Ti(N(CH3)2)2Cl2(g) + 3200 SiH2I2(g) → TiSi2(s) + 0.66 TiCl4(g) + 0.98 SiI4(g) + 1.1 SiHI3(g) + 3 CH3NCH2(g) + 0.054 SiCl2(g) + 3200 SiI2(g) + 0.14 SiH3I(g) + 0.16 C2H2(g) + 0.28 HCN(g) + 3200 H2(g) + 0.53 I2(g) + 0.57 HCl(g) + 0.13 I(g)", "doubt": "For its gases to leave at 400 °C, the model's crowding has to weaken their binding: SiI4's by at least 1.9 eV and I2's by at least 1.9 eV. On a real face they may stay, or react in another way.", "route": "One closed route along that cycle's net flows, for one unit of TiSi2. Others run beside it, so its net reaction needn't be the balance.", "net": {"reaction": "2 Ti(N(CH3)2)2Cl2(g) + 4 SiH2I2(g) → TiSi2(s) + TiCl4(g) + 2 SiI4(g) + 4 CH3NCH2(g) + 6 H2(g)", "electronic energy, and free energy at 200, 300 and 400 °C with each gas at 1 bar, in eV": {"rev-vdW-DF2": [5.48, 0.81, 0.01, -0.8], "r²SCAN+rVV10": [6.36, 1.69, 0.89, 0.08], "optB88-vdW": [5.95, 1.28, 0.48, -0.33], "RPBE": [5.22, 0.55, -0.25, -1.06]}, "agreement": "The functionals disagree on the sign at 300 °C, where they differ by up to 1.14 eV, or 280% of its mean size.", "by_other_methods": {"about": "Enthalpy at 298 K, partly from measurement. The gases and the solid's free atoms are in each method, in Gaussians, with rev-vdW-DF2's vibrations. The atoms condense by their elements' measured enthalpies of sublimation (CRC Handbook, 2000), and a compound forms from its elements in rev-vdW-DF2. It has no spin–orbit coupling, whose lowering of a heavy atom would put deposition further downhill. No rate or simulation uses it. Against the tabulated enthalpies of 12 reductions of gaseous halides and oxides by H₂, the mean absolute error was 0.46 eV (20% of the mean size) in ωB97M-V, 0.55 (23%) in ωB97M(2) and 0.35 (15%) in CCSD(T). So ωB97M-V missed our pass mark (0.5 eV and 15%). On the 26 reactions by which the slabs' methods were checked, the mean absolute error was 0.72 eV (21% of the mean size) in ωB97M-V, 0.85 (25%) in ωB97M(2) and 0.32 (9.4%) in CCSD(T). On the 3 that burn ligands, the mean absolute error was 1.68 eV (2.7% of the mean size) in ωB97M-V, 1.68 (2.7%) in ωB97M(2) and 0.32 (2.1%) in CCSD(T) (on the 1 that gave a value). No scored case had Rh or Ir.", "enthalpy_at_25_°C_eV": {"CCSD(T)": 4.86, "ωB97M-V": 4.48, "ωB97M(2)": 4.85}}}, "doses": [{"dose": "Ti(N(CH3)2)2Cl2", "sum": "2 Ti(N(CH3)2)2Cl2(g) + 2 Si* → TiSi2(s) + TiCl4(g) + 4 CH3NCH2(g) + 2 H2(g)", "steps": [{"step": "Ti(N(CH3)2)2Cl2(g) → Ti(N(CH3)2)2Cl2*", "times": "2", "rev-vdW-DF2": [-3.3, 0.0, 3.7, 3.7, 3.7], "r²SCAN+rVV10": [-3.55, 0.0, 3.7, 3.7, 3.7], "optB88-vdW": [-3.34, 0.0, 3.7, 3.7, 3.7], "RPBE": [-0.91, 0.0, 3.7, 2.7, 1.7]}, {"step": "Ti(N(CH3)2)2Cl2* → Ti(N(CH3)2)2Cl* + Cl*", "rev-vdW-DF2": [-0.9, 0.52, 7.9, 8.9, 9.6], "r²SCAN+rVV10": [-0.91, 0.64, 6.6, 7.8, 8.7], "optB88-vdW": [-0.98, 0.49, 8.2, 9.1, 9.7], "RPBE": [-1.3, 0.33, 10.0, 10.6, 11.0], "bonds_at_the_saddle": "Ti–Cl 2.82 Å", "log10_prefactor": 13.4}, {"step": "Ti(N(CH3)2)2Cl2* → Ti(N(CH3)2)Cl2* + N(CH3)2*", "rev-vdW-DF2": [-0.84, 0.45, 8.0, 8.8, 9.4], "r²SCAN+rVV10": [-0.79, 0.48, 7.7, 8.6, 9.2], "optB88-vdW": [-0.86, 0.45, 8.0, 8.8, 9.4], "RPBE": [-1.3, 0.45, 8.0, 8.8, 9.4], "bonds_at_the_saddle": "Ti–N 2.80 Å", "log10_prefactor": 12.8}, {"step": "Ti(N(CH3)2)2Cl* → Ti(N(CH3)2)2* + Cl*", "rev-vdW-DF2": [0.02, 0.93, 4.1, 5.8, 6.9], "r²SCAN+rVV10": [0.1, 1.02, 3.1, 5.0, 6.3], "optB88-vdW": [0.06, 0.95, 3.9, 5.6, 6.8], "RPBE": [-0.01, 0.75, 6.0, 7.4, 8.3], "bonds_at_the_saddle": "Ti–Cl 3.86 Å", "log10_prefactor": 13.9}, {"step": "Ti(N(CH3)2)2* → Ti(CH3NCH2)(N(CH3)2)* + H*", "rev-vdW-DF2": [0.17, 0.48, 8.2, 8.8, 9.3], "r²SCAN+rVV10": [0.2, 0.53, 7.6, 8.3, 8.9], "optB88-vdW": [0.17, 0.55, 7.4, 8.2, 8.8], "RPBE": [0.21, 0.66, 6.2, 7.2, 7.9], "bonds_at_the_saddle": "C–H 1.77 Å", "log10_prefactor": 13.0}, {"step": "Ti(CH3NCH2)(N(CH3)2)* → Ti(N(CH3)2)* + CH3NCH2*", "rev-vdW-DF2": [0.89, 1.59, -4.1, -1.2, 0.8], "r²SCAN+rVV10": [0.96, 1.82, -6.5, -3.2, -0.9], "optB88-vdW": [0.96, 1.65, -4.8, -1.8, 0.3], "RPBE": [1.04, 1.82, -6.5, -3.2, -0.9], "bonds_at_the_saddle": "Ti–N 2.77 Å", "log10_prefactor": 12.8}, {"step": "Ti(N(CH3)2)Cl2* → TiCl2* + N(CH3)2*", "rev-vdW-DF2": [0.22, 1.15, -0.6, 1.6, 3.1], "r²SCAN+rVV10": [0.33, 1.26, -1.8, 0.6, 2.2], "optB88-vdW": [0.21, 1.14, -0.5, 1.6, 3.1], "RPBE": [0.06, 1.25, -1.6, 0.7, 2.3], "bonds_at_the_saddle": "Ti–N 2.90 Å", "log10_prefactor": 11.6}, {"step": "Ti(N(CH3)2)* → Ti(CH3NCH2)* + H*", "rev-vdW-DF2": [0.27, 0.58, 7.7, 8.6, 9.2], "r²SCAN+rVV10": [0.29, 0.6, 7.5, 8.4, 9.0], "optB88-vdW": [0.28, 0.64, 7.1, 8.0, 8.7], "RPBE": [0.26, 0.63, 7.2, 8.1, 8.8], "bonds_at_the_saddle": "C–H 1.53 Å", "log10_prefactor": 13.7}, {"step": "Ti(CH3NCH2)* → Ti* + CH3NCH2*", "note": "Its lowest proposed path had no saddle. Any further barrier is the height of a pose on that path over the lowest one.", "rev-vdW-DF2": [0.35, 0.7, 5.8, 7.1, 8.1], "r²SCAN+rVV10": [0.35, 0.72, 5.6, 7.0, 8.0], "optB88-vdW": [0.38, 0.69, 5.8, 7.2, 8.2], "RPBE": [0.56, 0.78, 5.0, 6.5, 7.5], "log10_prefactor": 13.3}, {"step": "N(CH3)2* → CH3NCH2* + H*", "times": "2", "rev-vdW-DF2": [-0.03, 1.08, 1.3, 3.1, 4.3], "r²SCAN+rVV10": [-0.08, 1.05, 1.7, 3.4, 4.6], "optB88-vdW": [0.04, 1.2, 0.1, 2.1, 3.4], "RPBE": [0.3, 1.47, -2.8, -0.4, 1.4], "bonds_at_the_saddle": "C–H 1.64 Å", "log10_prefactor": 12.6}, {"step": "CH3NCH2* → CH3NCH2(g)", "times": "4", "rev-vdW-DF2": [2.22, 2.22, -4.5, -0.5, 2.2], "r²SCAN+rVV10": [2.39, 2.39, -6.3, -2.0, 0.9], "optB88-vdW": [2.22, 2.22, -4.5, -0.5, 2.2], "RPBE": [1.25, 1.25, 5.9, 8.0, 9.5], "log10_prefactor": 19.0}, {"step": "TiCl2* + Cl* → TiCl3*", "rev-vdW-DF2": [0.17, 0.89, 2.9, 4.5, 5.7], "r²SCAN+rVV10": [0.11, 0.93, 2.4, 4.1, 5.4], "optB88-vdW": [0.17, 0.94, 2.3, 4.0, 5.3], "RPBE": [0.16, 1.04, 1.3, 3.2, 4.6], "bonds_at_the_saddle": "Ti–Cl 3.29 Å", "log10_prefactor": 12.3}, {"step": "TiCl3* + Cl* → TiCl4*, with no saddle by assumption", "note": "Many starts of TiCl4* fell apart as they relaxed on the learned potential PET-MAD, so the simulation lets it split and rejoin with no saddle, beside any path that has one. DFT didn't test that.", "reaction_energy_eV": {"rev-vdW-DF2": 1.0, "r²SCAN+rVV10": 1.05, "optB88-vdW": 1.11, "RPBE": 1.45}}, {"step": "TiCl4* → TiCl4(g)", "rev-vdW-DF2": [3.29, 3.29, -16.9, -11.0, -6.9], "r²SCAN+rVV10": [3.49, 3.49, -19.1, -12.8, -8.4], "optB88-vdW": [3.26, 3.26, -16.6, -10.7, -6.6], "RPBE": [1.53, 1.53, 1.8, 4.4, 6.3], "log10_prefactor": 17.9}, {"step": "2 H* → H2*", "times": "2", "rev-vdW-DF2": [0.09, 0.53, 7.7, 8.7, 9.4], "r²SCAN+rVV10": [0.08, 0.51, 8.0, 8.9, 9.5], "optB88-vdW": [0.07, 0.58, 7.2, 8.2, 9.0], "RPBE": [0.02, 0.5, 8.0, 8.9, 9.6], "bonds_at_the_saddle": "H–H 1.12 Å", "log10_prefactor": 13.3}, {"step": "H2* → H2(g)", "times": "2", "rev-vdW-DF2": [0.39, 0.39, 10.4, 10.9, 11.3], "r²SCAN+rVV10": [0.43, 0.43, 9.9, 10.5, 11.0], "optB88-vdW": [0.38, 0.38, 10.4, 11.0, 11.3], "RPBE": [0.17, 0.17, 12.7, 12.8, 12.9], "log10_prefactor": 14.3}, {"step": "Ti* → Ti(s)", "reaction_energy_eV": {"rev-vdW-DF2": -0.28, "r²SCAN+rVV10": -0.21, "optB88-vdW": -0.27, "RPBE": -0.27}}, {"step": "1/2 Ti(s) + Si* → 1/2 TiSi2(s)", "times": "2", "reaction_energy_eV": {"rev-vdW-DF2": -0.21, "r²SCAN+rVV10": -0.22, "optB88-vdW": -0.13, "RPBE": -0.18}}]}, {"dose": "SiH2I2", "sum": "4 SiH2I2(g) → 2 SiI4(g) + 4 H2(g) + 2 Si*", "steps": [{"step": "SiH2I2(g) → SiH2I2*", "times": "4", "rev-vdW-DF2": [-2.29, 0.0, 4.7, 4.6, 4.6], "r²SCAN+rVV10": [-2.24, 0.0, 4.7, 4.6, 4.6], "optB88-vdW": [-2.28, 0.0, 4.7, 4.6, 4.6], "RPBE": [-0.97, 0.0, 4.7, 4.6, 4.6]}, {"step": "SiH2I2* → SiH2I* + I*, with no saddle by assumption", "times": "4", "note": "Many starts of SiH2I2* fell apart as they relaxed on the learned potential PET-MAD, so the simulation lets it split and rejoin with no saddle, beside any path that has one. DFT didn't test that.", "reaction_energy_eV": {"rev-vdW-DF2": -1.09, "r²SCAN+rVV10": -1.14, "optB88-vdW": -1.1, "RPBE": -1.15}}, {"step": "SiH2I* → SiHI* + H*", "times": "2", "rev-vdW-DF2": [-0.2, 0.56, 7.6, 8.5, 9.2], "r²SCAN+rVV10": [-0.37, 0.46, 8.6, 9.4, 9.9], "optB88-vdW": [-0.14, 0.6, 7.1, 8.1, 8.8], "RPBE": [-0.21, 0.51, 8.1, 8.9, 9.5], "bonds_at_the_saddle": "Si–H 2.05 Å", "log10_prefactor": 13.4}, {"step": "SiH2I* → SiH2* + I*", "times": "2", "note": "Its lowest proposed path had no saddle. Any further barrier is the height of a pose on that path over the lowest one.", "rev-vdW-DF2": [-0.71, 0.0, 13.0, 13.1, 13.1], "r²SCAN+rVV10": [-0.92, 0.0, 13.0, 13.1, 13.1], "optB88-vdW": [-0.72, 0.0, 13.0, 13.1, 13.1], "RPBE": [-0.81, 0.0, 13.0, 13.1, 13.1], "log10_prefactor": 13.1}, {"step": "SiHI* → SiI* + H*", "times": "2", "rev-vdW-DF2": [-0.04, 0.35, 9.8, 10.4, 10.8], "r²SCAN+rVV10": [0.06, 0.42, 9.1, 9.8, 10.3], "optB88-vdW": [-0.04, 0.39, 9.4, 10.1, 10.6], "RPBE": [-0.02, 0.36, 9.7, 10.4, 10.8], "bonds_at_the_saddle": "Si–H 2.06 Å", "log10_prefactor": 13.5}, {"step": "SiI* + I* → SiI2*", "times": "2", "note": "In DFT further bonds parted beyond its top.", "rev-vdW-DF2": [1.29, 1.29, -0.7, 1.7, 3.5], "r²SCAN+rVV10": [1.4, 1.4, -1.9, 0.8, 2.7], "optB88-vdW": [1.26, 1.26, -0.4, 2.0, 3.8], "RPBE": [1.21, 1.21, 0.1, 2.4, 4.1], "bonds_at_the_saddle": "Si–I 2.84 Å", "log10_prefactor": 13.1}, {"step": "SiI2* + I* → SiI3*", "times": "2", "rev-vdW-DF2": [0.37, 0.4, 8.4, 9.1, 9.6], "r²SCAN+rVV10": [0.46, 0.51, 7.2, 8.2, 8.8], "optB88-vdW": [0.44, 0.46, 7.8, 8.6, 9.2], "RPBE": [0.53, 0.56, 6.6, 7.7, 8.4], "bonds_at_the_saddle": "I–Si 3.16 Å", "log10_prefactor": 12.6}, {"step": "SiI3* + I* → SiI4(g)", "times": "2", "note": "No minimum was found for SiI4*, whose pieces stand for it.", "rev-vdW-DF2": [4.29, 4.29, -28.5, -20.7, -15.3], "r²SCAN+rVV10": [4.25, 4.25, -28.1, -20.4, -15.0], "optB88-vdW": [4.36, 4.36, -29.1, -21.2, -15.7], "RPBE": [2.66, 2.66, -11.1, -6.3, -3.0], "log10_prefactor": 17.1}, {"step": "SiH2* → SiH* + H*", "times": "2", "rev-vdW-DF2": [0.02, 0.31, 10.5, 11.0, 11.4], "r²SCAN+rVV10": [0.13, 0.35, 10.1, 10.7, 11.1], "optB88-vdW": [0.03, 0.34, 10.2, 10.7, 11.2], "RPBE": [0.09, 0.32, 10.4, 10.9, 11.3], "bonds_at_the_saddle": "Si–H 2.15 Å", "log10_prefactor": 13.7}, {"step": "SiH* → Si* + H*", "times": "2", "rev-vdW-DF2": [-0.06, 0.19, 11.5, 11.9, 12.1], "r²SCAN+rVV10": [-0.04, 0.22, 11.2, 11.6, 11.8], "optB88-vdW": [-0.04, 0.22, 11.2, 11.6, 11.8], "RPBE": [-0.04, 0.19, 11.6, 11.9, 12.1], "bonds_at_the_saddle": "Si–H 1.98 Å", "log10_prefactor": 13.5}, {"step": "2 H* → H2*", "times": "4", "values": "as above"}, {"step": "H2* → H2(g)", "times": "4", "values": "as above"}]}]}, "competing_reactions": {"fastest_steps_of_each_reactant_and_ligand": {"Ti(N(CH3)2)2Cl2*": [{"step": "Ti(N(CH3)2)2Cl2* → Ti(N(CH3)2)2Cl* + Cl*", "values": "as above"}, {"step": "Ti(N(CH3)2)2Cl2* → Ti(N(CH3)2)Cl2* + N(CH3)2*", "values": "as above"}, {"step": "Ti(N(CH3)2)2Cl2* → Ti(CH3NCH2)(N(CH3)2)Cl2* + H*", "rev-vdW-DF2": [-0.11, 0.97, 5.2, 6.7, 7.8], "r²SCAN+rVV10": [-0.05, 1.14, 3.3, 5.2, 6.5], "optB88-vdW": [-0.08, 1.02, 4.6, 6.2, 7.4], "RPBE": [0.04, 1.02, 4.7, 6.3, 7.4], "bonds_at_the_saddle": "C–H 2.03 Å", "log10_prefactor": 15.2}, {"step": "Ti(N(CH3)2)2Cl2* → Ti(N(CH3)2)2Cl2(g)", "rev-vdW-DF2": [3.3, 3.3, -12.9, -6.9, -2.7], "r²SCAN+rVV10": [3.55, 3.55, -15.6, -9.2, -4.7], "optB88-vdW": [3.34, 3.34, -13.3, -7.3, -3.0], "RPBE": [0.91, 0.91, 12.6, 13.1, 13.1], "log10_prefactor": 22.1}], "SiH2I2*": [{"step": "SiH2I2* → SiH2I* + I*", "rev-vdW-DF2": [-1.09, 0.08, 11.6, 11.7, 11.8], "r²SCAN+rVV10": [-1.14, 0.04, 12.1, 12.1, 12.2], "optB88-vdW": [-1.1, 0.1, 11.4, 11.6, 11.7], "RPBE": [-1.15, 0.07, 11.8, 11.9, 12.0], "bonds_at_the_saddle": "I–Si 3.33 Å", "log10_prefactor": 12.5}, {"step": "SiH2I2* → SiHI2* + H*", "rev-vdW-DF2": [-0.53, 0.33, 10.3, 10.9, 11.2], "r²SCAN+rVV10": [-0.53, 0.36, 10.1, 10.6, 11.1], "optB88-vdW": [-0.48, 0.4, 9.6, 10.3, 10.7], "RPBE": [-0.51, 0.37, 10.0, 10.6, 11.0], "bonds_at_the_saddle": "Si–H 2.12 Å", "log10_prefactor": 13.8}, {"step": "SiH2I2* → SiH2I2(g)", "rev-vdW-DF2": [2.29, 2.29, -6.8, -2.7, 0.1], "r²SCAN+rVV10": [2.24, 2.24, -6.3, -2.3, 0.5], "optB88-vdW": [2.28, 2.28, -6.8, -2.7, 0.2], "RPBE": [0.97, 0.97, 7.2, 8.8, 10.0], "log10_prefactor": 17.4}], "N(CH3)2*": [{"step": "N(CH3)2* → CH3NCH2* + H*", "values": "as above"}]}, "the_precursor_alone": {"about": "One dose and purge of the precursor on the clean face at 400 °C, in rev-vdW-DF2's simulation.", "gases_given_off_less_taken_up_per_nm2": {"H2(g)": 7.2, "CH3NCH2(g)": 5.1, "Ti(N(CH3)2)2Cl2(g)": -4.7, "HCN(g)": 1.8, "TiCl4(g)": 0.43, "HN(CH3)2(g)": 0.076, "HCl(g)": 0.024}, "left_on_each_nm2": {"TiCl3*": 2.4, "SiN(CH3)2*": 2.3, "Si*": 1.1, "C2*": 0.98, "TiCl2*": 0.27, "N*": 0.091}, "one_of_its_routes": "1/3 TiSi2(s) + Ti(N(CH3)2)2Cl2(g) → 2/3 TiSi(s) + 2/3 TiCl3* + 2 CH3NCH2(g) + H2(g)", "steps": [{"step": "Ti(N(CH3)2)2Cl2(g) → Ti(N(CH3)2)2Cl2*", "values": "as above"}, {"step": "Ti(N(CH3)2)2Cl2* → Ti(N(CH3)2)2Cl* + Cl*", "times": "1/3", "values": "as above"}, {"step": "Ti(N(CH3)2)2Cl2* → Ti(N(CH3)2)Cl2* + N(CH3)2*", "times": "2/3", "values": "as above"}, {"step": "Ti(N(CH3)2)2Cl* → Ti(N(CH3)2)2* + Cl*", "times": "1/3", "values": "as above"}, {"step": "Ti(N(CH3)2)2* → Ti(CH3NCH2)(N(CH3)2)* + H*", "times": "1/3", "values": "as above"}, {"step": "Ti(CH3NCH2)(N(CH3)2)* → Ti(N(CH3)2)* + CH3NCH2*", "times": "1/3", "values": "as above"}, {"step": "Ti(N(CH3)2)Cl2* → TiCl2* + N(CH3)2*", "times": "2/3", "values": "as above"}, {"step": "Ti(N(CH3)2)* → Ti(CH3NCH2)* + H*", "times": "1/3", "values": "as above"}, {"step": "Ti(CH3NCH2)* → Ti* + CH3NCH2*", "times": "1/3", "values": "as above"}, {"step": "N(CH3)2* → CH3NCH2* + H*", "times": "4/3", "values": "as above"}, {"step": "CH3NCH2* → CH3NCH2(g)", "times": "2", "values": "as above"}, {"step": "TiCl2* + Cl* → TiCl3*", "times": "2/3", "values": "as above"}, {"step": "2 H* → H2*", "values": "as above"}, {"step": "H2* → H2(g)", "values": "as above"}, {"step": "Ti* → Ti(s)", "times": "1/3", "values": "as above"}, {"step": "TiSi2(s) → TiSi(s) + Si*", "times": "2/3", "reaction_energy_eV": {"rev-vdW-DF2": -0.51, "r²SCAN+rVV10": -0.6, "optB88-vdW": -0.61, "RPBE": -0.53}}, {"step": "1/2 Ti(s) + Si* → 1/2 TiSi2(s)", "times": "2/3", "values": "as above"}]}, "by_thermodynamics": {"about": "Each reactant's most favourable overall reaction by itself or with the film, whatever its rate, among the calculated solids and this network's gases, by rev-vdW-DF2's free energy at 300 °C.", "Ti(N(CH3)2)2Cl2": {"reaction": "11/6 TiSi2(s) + Ti(N(CH3)2)2Cl2(g) → 11/3 SiC(s) + 1/3 TiC(s) + 2 TiN(s) + 1/2 TiCl4(g) + 6 H2(g)", "electronic energy, and free energy at 200, 300 and 400 °C with each gas at 1 bar, in eV": {"rev-vdW-DF2": [-4.0, -7.86, -8.39, -8.93], "r²SCAN+rVV10": [-4.29, -8.15, -8.68, -9.22], "optB88-vdW": [-4.66, -8.53, -9.05, -9.59], "RPBE": [-1.67, -5.54, -6.07, -6.61]}, "agreement": "The functionals agree on the sign at 300 °C, where they differ by up to 2.98 eV, or 37% of its mean size."}, "SiH2I2": {"reaction": "1/2 TiSi2(s) + SiH2I2(g) → 2 Si(s) + 1/2 TiI4(g) + H2(g)", "electronic energy, and free energy at 200, 300 and 400 °C with each gas at 1 bar, in eV": {"rev-vdW-DF2": [-0.34, -0.53, -0.57, -0.6], "r²SCAN+rVV10": [-0.32, -0.51, -0.55, -0.59], "optB88-vdW": [-0.55, -0.74, -0.78, -0.82], "RPBE": [-0.18, -0.37, -0.41, -0.44]}, "agreement": "The functionals agree on the sign at 300 °C, where they differ by up to 0.37 eV, or 64% of its mean size."}}, "decomposition_in_the_gas": {"method": "Single points in Gaussian bases in our DFT code, on PBE0-D3(BJ) structures, for the single steps that a search with the learned potential OrbMol-v2 found likeliest. Saddles have transition-state theory's rates, and bonds that break without one a ceiling, from rejoining at every collision. The rates are for 10 Pa of the vapour in 100 Pa of N2, and are forward ones alone, so less is lost where the products rejoin. Surfaces, chains and routes of several steps aren't counted, and can be far faster. Against 5 measured rates of silanes' and aluminium alkyls' eliminations at high pressure, the rates were off by a mean factor of 18.1 in ωB97M-V, 19.8 in PBE0-D3(BJ) and 86.0 in r²SCAN-D4. As free-energy barriers, in ωB97M-V, 8 differences between them of over 0.2 eV (0.68 on average) were 29% off, and 100% had the right sign. So ωB97M-V missed our pass mark (tenfold, with differences under 50% off and 85% right in sign). No transition metal's rate was checked, nor the slowing at low pressure. These rates aren't in the simulation.", "Ti(N(CH3)2)2Cl2": {"fastest_at_400_°C": "Ti(N(CH3)2)2Cl2 → Ti(CH3NCH2)Cl2 + HN(CH3)2", "log10 of the calculated channels' forward rate per second at 200, 300 and 400 °C": {"ωB97M-V": [-5.5, -2.4, -0.1], "PBE0-D3(BJ)": [-4.7, -1.2, 0.9], "r²SCAN-D4": [-6.1, -1.7, 0.5], "ωB97M(2)": [-5.4, -2.3, -0.1], "CCSD(T)": [-5.7, -2.2, 0.0]}}, "SiH2I2": {"fastest_at_400_°C": "SiH2I2 → SiHI + HI", "log10 of the calculated channels' forward rate per second at 200, 300 and 400 °C": {"ωB97M-V": [-13.2, -8.7, -5.7], "PBE0-D3(BJ)": [-14.2, -9.5, -6.2], "r²SCAN-D4": [-14.1, -9.3, -6.1], "ωB97M(2)": [-13.8, -9.3, -6.1], "CCSD(T)": [-13.5, -9.0, -5.8]}}}}, "simulated_growth": {"about": "Simulated every 25 °C. Growth is the metal's atoms a nm² in the last cycle, and counts from 0.15. It's unlimited, as in chemical vapour deposition, if it's over 30 or if a dose of the precursor by itself still deposits over a quarter as much after 200 to 1,900 s of it, on the shared steps, which lack any traps or routes that this cycle's add. That deposit may then still be changing, by tenfold or more. What one reactant deposits otherwise is named at about that share, and etching is a net loss of the metal. Such rates assume an endless supply of gas. Self-limited growth needn't be saturated, since the cycle may clear the residues that stop a reactant by itself. A window is where growth is self-limited, the metal's share of the deposit is within 9 at.% of the film's, the precursor doesn't go on depositing with its residues, and no foreign solid is named. One is named only if it's favoured at the end of every dose (in unlimited growth, of the precursor's), among the elements and the incomplete set of compounds, nearly all binary, that were calculated. The face also has to hold over one atom a nm² of each of its foreign elements, even if only in whole ligands, so a solid may be favoured within a window too. Of several, the one that gains most for each of its atoms is named, though another may be more stable. All four functionals put every checked deposition from a halide, a carbonyl or RuO4 too far uphill, by about half of its enthalpy's mean size, so a lack of growth, or etching, may be false even where they agree.", "doubt": "Any metal from the precursor by itself grows at this compound face's rates, though it would soon cover the face, so such growth may be false. The precursor's carbon has no sink in the model's main runs, so any that stays shuts the face, and limits the growth by assumption. A lack of deposition by the precursor alone, or a window's upper end, is therefore no sign that it's stable. In the other limit, if its carbon can also become graphite with no barrier, which may be too easy, the precursor alone first goes on depositing at 500 °C in rev-vdW-DF2. Only bare C atoms and chains become graphite, so any other fragments can jam the face, and delay that by over 100 K. ", "rev-vdW-DF2": {"outcomes": {"50 to 350 °C": "no growth of TiSi2, with solid SiC favoured", "375 to 400 °C": "self-limited growth, with solid SiC favoured", "425 to 475 °C": "self-limited growth, with solid C favoured", "500 to 650 °C": "self-limited growth, with solid C favoured; the precursor by itself deposits more if its residues can form TiC"}, "°C": [100, 150, 200, 250, 300, 350, 400], "Ti in a cycle": [0, 0, 0, 0, 0.024, 0.11, 0.31], "Si in a cycle": [0, 0, 0, 0.0083, 0.048, 0.21, 0.63], "Ti from the precursor alone, with no sink for its carbon": [0, 0, 0, 0.0061, 0.013, 0, 0], "Ti from the precursor alone, if its residues can form solids, and its carbon graphite, with no barrier": [0, 0, 0, 0.0068, 0.027, 0, 0], "still_changing_in_the_last_cycle": "350 to 375 °C", "earlier_cycles_that_did_grow_where_the_last_doesn't,_if_ten_or_more": {"350 °C": 16}, "C left in broken ligands by its first dose": [4.6, 4.8, 7.0, 8.0, 8.1, 7.0, 6.6], "at_350_°C_where_the_cycles_give_no_growth": {"left_on_each_nm2": {"Si*": 14, "C2*": 5.7, "N*": 0.6, "TiCl3*": 0.5}}}, "r²SCAN+rVV10": {"outcomes": {"50 to 550 °C": "no growth of TiSi2, with solid SiC favoured", "575 °C": "no growth of TiSi2, with solid SiC favoured; the precursor by itself deposits more if its residues can form TiC", "600 °C": "no growth of TiSi2, with solid C favoured; the precursor by itself deposits more if its residues can form TiC", "625 to 650 °C": "self-limited growth, with solid C favoured; the precursor by itself deposits more if its residues can form TiC"}, "°C": [100, 150, 200, 250, 300, 350, 400], "Ti in a cycle": [0, 0, 0, 0, 0, 0.017, 0.025], "Si in a cycle": [0, 0, 0, 0, 0.0087, 0.033, 0.051], "Ti from the precursor alone, with no sink for its carbon": [0, 0, 0, 0, 0, 0.029, 0.007], "Ti from the precursor alone, if its residues can form solids, and its carbon graphite, with no barrier": [0, 0, 0, 0, 0, 0.024, 0.08], "still_changing_in_the_last_cycle": "375 to 425 and 600 to 650 °C", "C left in broken ligands by its first dose": [4.7, 4.7, 5.2, 7.2, 7.9, 8.0, 7.6], "at_400_°C_where_the_cycles_give_no_growth": {"left_on_each_nm2": {"Si*": 14, "C2*": 6.2, "N*": 3.1, "TiCl3*": 0.11}, "most_limiting_step": "None was found within a few cycles, but making CH3NCH2* → CH3NCH2(g) ten times faster both ways helps later. Over the last 20 of 200 more cycles the mean growth is 0.013 with that haste, and 0.00078 without. No other step was followed so long."}}, "optB88-vdW": {"outcomes": {"50 to 350 °C": "no growth of TiSi2, with solid SiC favoured", "375 to 500 °C": "self-limited growth, with solid SiC favoured", "525 to 575 °C": "self-limited growth, with solid C favoured", "600 °C": "self-limited growth, with solid SiC favoured; a dose converts or removes nearly all of the main solid within reach, so the amounts may depend on that assumed depth", "625 to 650 °C": "self-limited growth, with solid SiC favoured; a dose converts or removes nearly all of the main solid within reach, so the amounts may depend on that assumed depth; the precursor by itself deposits more if its residues can form TiC"}, "°C": [100, 150, 200, 250, 300, 350, 400], "Ti in a cycle": [0, 0, 0, 0, 0.016, 0.091, 0.42], "Si in a cycle": [0, 0, 0, 0, 0.032, 0.18, 0.83], "Ti from the precursor alone, with no sink for its carbon": [0, 0, 0, 0, 0.029, 0, 0], "the same if its residues can form solids": [0, 0, 0, 0, 0.024, 0.081, 0.0056], "Ti from the precursor alone, if its residues can form solids, and its carbon graphite, with no barrier": [0, 0, 0, 0, 0.021, 0.051, 0.0056], "C left in broken ligands by its first dose": [4.5, 4.8, 7.7, 7.5, 7.5, 7.1, 5.7], "at_350_°C_where_the_cycles_give_no_growth": {"left_on_each_nm2": {"Si*": 14, "C2*": 3.7, "N*": 1.5, "TiCl3*": 0.99}}}, "RPBE": {"outcomes": {"50 °C": "no growth of TiSi2", "75 to 150 °C": "no growth of TiSi2, with solid SiC favoured", "175 to 550 °C": "no growth of TiSi2", "575 to 625 °C": "self-limited growth", "650 °C": "self-limited growth, with solid SiC favoured"}, "°C": [100, 150, 200, 250, 300, 350, 400], "Ti in a cycle": [0, 0, 0, 0, 0.027, 0.059, 0.095], "Si in a cycle": [0, 0, 0, 0.0071, 0.054, 0.12, 0.19], "Ti from the precursor alone, with no sink for its carbon": [0, 0, 0, 0, 0, 0.013, 0.0064], "Ti from the precursor alone, if its residues can form solids, and its carbon graphite, with no barrier": [0, 0, 0, 0, 0, 0.013, 0.0066], "still_changing_in_the_last_cycle": "425 °C", "C left in broken ligands by its first dose": [1.5, 1.4, 1.2, 1.1, 0.97, 0.81, 0.41], "at_400_°C_where_the_cycles_give_no_growth": {"left_on_each_nm2": {"Si*": 13, "Cl*": 0.7, "N*": 0.25, "SiI*": 0.1}, "most_limiting_step": "Ti(N(CH3)2)2Cl2* → Ti(N(CH3)2)2Cl* + Cl*, in the dose and purge of Ti(N(CH3)2)2Cl2. Its barrier on the bare face is 0.33 eV. Made ten times faster both ways, it raises the growth a few cycles later from 0.095 to 0.25, the most of 37 tried that pile up no residue. Over the last 20 of 200 more cycles the mean growth is 0.25 with that haste, and 0.091 without."}}, "rev-vdW-DF2, if every adsorbate crowds every other": {"50 to 650 °C": "no growth of TiSi2"}, "rev-vdW-DF2, if a metal atom can join or leave the film with one halogen, as at a kink": {"50 to 350 °C": "no growth of TiSi2, with solid SiC favoured", "375 to 400 °C": "self-limited growth, with solid SiC favoured", "425 °C": "self-limited growth, with solid C favoured", "450 to 650 °C": "self-limited growth, with solid C favoured; the precursor by itself deposits more if its residues can form TiC"}}, "one_simulated_cycle": {"about": "Cycle 100 of rev-vdW-DF2's simulation at 400 °C, on each nm². Only the largest amounts are given.", "doses": [{"dose": "Ti(N(CH3)2)2Cl2", "gases_given_off_less_taken_up": {"CH3NCH2(g)": 0.94, "H2(g)": 0.7, "Ti(N(CH3)2)2Cl2(g)": -0.52, "TiCl4(g)": 0.19, "HCN(g)": 0.085, "HN(CH3)2(g)": 0.0074, "HCl(g)": 0.0061}, "left_after_its_purge": {"Si*": 14, "C2*": 6.3, "N*": 1.1, "TiCl3*": 0.2}, "change_in_solids": {"TiSi2(s)": 0.22}}, {"dose": "SiH2I2", "gases_given_off_less_taken_up": {"SiH2I2(g)": -1000, "H2(g)": 1000, "SiI2(g)": 1000, "SiHI3(g)": 0.34, "SiI4(g)": 0.31, "HCl(g)": 0.17, "I2(g)": 0.17}, "left_after_its_purge": {"Si*": 14, "C2*": 6.2, "N*": 1.1, "TiCl3*": 0.14}, "change_in_solids": {"TiSi2(s)": 0.09}}], "atoms_still_piling_up_in_each_cycle": {"N": 0.006}}, "simulated_window_up_to_400_°C": {"rev-vdW-DF2": "none", "r²SCAN+rVV10": "none", "optB88-vdW": "none", "RPBE": "none", "agreement": "No functional has one.", "rev-vdW-DF2, if every adsorbate crowds every other": "none", "rev-vdW-DF2, if the steps whose tops weren't found have no barrier": "none", "rev-vdW-DF2, if a metal atom can join or leave the film with one halogen, as at a kink": "none", "self-limited growth, without the window's other conditions": {"rev-vdW-DF2": "375 to 400 °C", "r²SCAN+rVV10": "none", "optB88-vdW": "375 to 400 °C", "RPBE": "none"}}}